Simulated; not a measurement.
{"formula": "CaPd8Zn4", "space_group": "I4/mmm", "property": "plasma frequency and Fermi velocity", "method": {"name": "r²SCAN", "program": "The DFT code and BoltzTraP2 26.3.1", "known_error": "In our tests on 28 metals, its plasma frequencies missed the measured ones by 13% in the median and were mostly too high, most of all in the magnets Fe and FeSn, at 1.7 and 2.6 times the measured."}, "notes": ["BoltzTraP2 interpolated the bands from 714 irreducible k-points. The sums over the Fermi surface are at 300 K, without spin–orbit coupling. The plasma frequency is Drude's, unscreened. All electrons are taken to have one mean free path λ, which isn't calculated. Correlations that make electrons heavier are left out."], "structure": {"cell": {"a": 8.762, "c": 5.25}, "sites": [["Ca", "2a", 0, 0, 0], ["Pd", "8i", 0.343, 0, 0], ["Pd", "8j", 0.2771, 0.5, 0], ["Zn", "8f", 0.25, 0.25, 0.25]], "relaxed_in": "r²SCAN", "starting_structure": "a calculated one from the Alexandria database"}, "values": {"plasma_frequency_eV": 4.6, "rms_fermi_velocity_1e5_m_per_s": 6.41, "resistivity_times_mean_free_path_1e-16_ohm_m2": 15.6, "lowest_plasma_frequency_eV": 4.57, "highest_plasma_frequency_eV": 4.65, "resistivity_times_mean_free_path_along_best_axis_1e-16_ohm_m2": 14.2, "resistivity_times_mean_free_path_along_worst_axis_1e-16_ohm_m2": 16.5}, "ground_state": {"method": "r²SCAN", "program": "dft", "energy_above_hull_meV_per_atom": 42, "magnetic_order": "none"}, "notes_on_the_results": {"notes": ["The plasma frequency is 4.57 eV in the ab plane and 4.65 along c, with a root mean square of 4.60. On their own k-mesh, these sums have 0.31 states per eV and atom at the Fermi level.", "The resistivity times λ is 16.5 × 10⁻¹⁶ Ω m² in the ab plane and 14.2 along c, with a harmonic mean of 15.6."]}, "run_times": {"this_property": ["r²SCAN single point with band energies (13 atoms, 256 k-points, bands at 46 k-points): 18 s on 4 vCPUs (AMD EPYC).", "r²SCAN single point with band energies, 6 runs (13 atoms, 256 k-points): from 10 s (bands at 120 k-points) to 59 s (bands at 320 k-points) on 16 vCPUs, summing to 2.8 min.", "BoltzTraP2, band interpolation and Boltzmann transport, 4 runs (13 atoms, 6 bands): from 5 s (46 irreducible k-points) to 8 s (714 irreducible k-points) on 4 vCPUs (Intel Xeon), summing to 25 s.", "Together these used 47 vCPU-minutes."]}}